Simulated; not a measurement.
{"series": "the dangling bonds of one stack, in a stack of La-doped HfO₂/SiO₂ on Si(001)", "what_changes": "its site", "about": "These values are gathered from the members' own records, and the series may have further members that aren't given here. A pair of members is compared in the methods that have both. The methods disagree on it if two put it in opposite orders, each by more than any stated margin, and it's otherwise too close to tell if one is within that margin. Signs are counted likewise. A percentage is null where the mean size is within the margin. Agreement between methods doesn't show that they're right.", "quantities": [{"quantity": "the level +1/0, in eV over the valence edge of Si", "methods_and_checks": ["Plane-wave PAW DFT, with waves that fade out about a cutoff of 510 eV and end at 561, the one k-point (¼, ¼, ¼) and 0.01 eV of Gaussian smearing. The meta-GGA r²SCAN and the screened hybrid HSE06 each relaxed all the atoms, at a fixed lattice. Each cell is a periodic stack of 200 to 350 atoms or so, and a charge's images are corrected for in a model of layered dielectrics. Each charge has the lowest form that a search found near that site with the charge kept at the defect. Where a level lies outside the stack's gap, one of its charges is only metastable, and may lie several eV over a form that gives its carrier to the bands. A layer's band edges are calculated apart, in the same functional on a k-mesh, and lined up by the potential at its inner atoms. They are the bulk material's, and lack a thin layer's confinement, though a monolayer's are those of the lone sheet. A crystal's have r²SCAN's shift from spin–orbit coupling, which nothing else has, and a glass's lie in the tails of its bands. Against 10 measured levels of dangling bonds at Si and SiC under SiO₂, HSE06 was 0.58 eV off on average (28% of the gap). That failed our check, as it did no better between like cases than predicting no change. On Si its +1/0 levels were on average 0.31 eV too low (28%), and its 0/−1 levels 0.13 eV too high (12%). On SiC those of a C adatom over a second-layer C, which may not be the measured centre, were 2.01 eV too high (62%). Against 46 measured levels of main-group defects in bulk crystals, placed in the middle of such stacks' channels, HSE06 gave a value for 43, and was 0.13 eV off on average (7% of the gap). That missed our marks, but beat predicting no change between like cases. Against 24 measured levels of transition metals placed likewise, HSE06 was 0.18 eV off on average (13% of the gap). That passed our check. Against 9 measured levels in insulators, which are less surely assigned, HSE06 gave a value for 7, and was 0.54 eV off on average (8% of the insulator's calculated gap), mostly too low. That missed our marks, but beat predicting no change between like cases. Against 36 measured valence offsets at insulators, HSE06 was 0.73 eV off on average (36% of their size), mostly too low. That missed our marks, but beat predicting no change between like cases. HSE06's isotropic hyperfine couplings were a median of 22% from 9 measured ones. That missed our marks, but beat predicting no change between like cases."], "members": [{"member": "a dangling bond on Si, backed by three Si, 0.7 Å into the Si from interface 1, the upper (001) face of Si under SiO₂ (at H100)", "HSE06": 0.02, "HISS": 0.13, "TASK": -0.27, "r²SCAN": -0.12}, {"member": "a dangling bond on Si, backed by three Si, 0.7 Å into the Si from interface 4, the lower (001) face of Si under SiO₂ (at H111)", "HSE06": 0.14, "HISS": 0.24, "TASK": -0.06, "r²SCAN": -0.11}, {"member": "a dangling bond on Si, backed by two Si and one O, 0.4 Å into the Si from interface 4, the lower (001) face of Si under SiO₂ (at H117)", "HSE06": 0.26, "HISS": 0.38, "TASK": -0.22, "r²SCAN": -0.01}, {"member": "a dangling bond on Si, backed by two Si and one O, 0.5 Å into the Si from interface 1, the upper (001) face of Si under SiO₂ (at H106)", "HSE06": 0.22, "HISS": 0.33, "TASK": -0.17, "r²SCAN": -0.06}], "agreement": {"margin": 0.05, "HISS against HSE06": {"on_each_member's_sign": {"agree": 3, "disagree": 0, "too_close_to_tell": 1}, "on_each_pair's_order": {"agree": 5, "disagree": 0, "too_close_to_tell": 1}, "mean_difference": 0.11, "mean_absolute_difference_as_percent_of_the_mean_size": 68.8, "mean_absolute_difference_in_changes_between_members_as_percent_of_their_mean_size": 7.5}, "TASK against HSE06": {"on_each_member's_sign": {"agree": 0, "disagree": 3, "too_close_to_tell": 1}, "on_each_pair's_order": {"agree": 2, "disagree": 2, "too_close_to_tell": 2}, "mean_difference": -0.34, "mean_absolute_difference_as_percent_of_the_mean_size": 212.5, "mean_absolute_difference_in_changes_between_members_as_percent_of_their_mean_size": 117.5}, "r²SCAN against HSE06": {"on_each_member's_sign": {"agree": 0, "disagree": 2, "too_close_to_tell": 2}, "on_each_pair's_order": {"agree": 3, "disagree": 0, "too_close_to_tell": 3}, "mean_difference": -0.235, "mean_absolute_difference_as_percent_of_the_mean_size": 146.9, "mean_absolute_difference_in_changes_between_members_as_percent_of_their_mean_size": 55.0}}}, {"quantity": "the level 0/−1, in eV over the valence edge of Si", "methods_and_checks": ["Plane-wave PAW DFT, with waves that fade out about a cutoff of 510 eV and end at 561, the one k-point (¼, ¼, ¼) and 0.01 eV of Gaussian smearing. The meta-GGA r²SCAN and the screened hybrid HSE06 each relaxed all the atoms, at a fixed lattice. Each cell is a periodic stack of 200 to 350 atoms or so, and a charge's images are corrected for in a model of layered dielectrics. Each charge has the lowest form that a search found near that site with the charge kept at the defect. Where a level lies outside the stack's gap, one of its charges is only metastable, and may lie several eV over a form that gives its carrier to the bands. A layer's band edges are calculated apart, in the same functional on a k-mesh, and lined up by the potential at its inner atoms. They are the bulk material's, and lack a thin layer's confinement, though a monolayer's are those of the lone sheet. A crystal's have r²SCAN's shift from spin–orbit coupling, which nothing else has, and a glass's lie in the tails of its bands. Against 10 measured levels of dangling bonds at Si and SiC under SiO₂, HSE06 was 0.58 eV off on average (28% of the gap). That failed our check, as it did no better between like cases than predicting no change. On Si its +1/0 levels were on average 0.31 eV too low (28%), and its 0/−1 levels 0.13 eV too high (12%). On SiC those of a C adatom over a second-layer C, which may not be the measured centre, were 2.01 eV too high (62%). Against 46 measured levels of main-group defects in bulk crystals, placed in the middle of such stacks' channels, HSE06 gave a value for 43, and was 0.13 eV off on average (7% of the gap). That missed our marks, but beat predicting no change between like cases. Against 24 measured levels of transition metals placed likewise, HSE06 was 0.18 eV off on average (13% of the gap). That passed our check. Against 9 measured levels in insulators, which are less surely assigned, HSE06 gave a value for 7, and was 0.54 eV off on average (8% of the insulator's calculated gap), mostly too low. That missed our marks, but beat predicting no change between like cases. Against 36 measured valence offsets at insulators, HSE06 was 0.73 eV off on average (36% of their size), mostly too low. That missed our marks, but beat predicting no change between like cases. HSE06's isotropic hyperfine couplings were a median of 22% from 9 measured ones. That missed our marks, but beat predicting no change between like cases."], "members": [{"member": "a dangling bond on Si, backed by three Si, 0.7 Å into the Si from interface 1, the upper (001) face of Si under SiO₂ (at H100)", "HSE06": 0.88, "HISS": 1.22, "TASK": 0.74, "r²SCAN": 0.62}, {"member": "a dangling bond on Si, backed by three Si, 0.7 Å into the Si from interface 4, the lower (001) face of Si under SiO₂ (at H111)", "HSE06": 1.04, "HISS": 1.38, "TASK": 0.94, "r²SCAN": 0.79}, {"member": "a dangling bond on Si, backed by two Si and one O, 0.4 Å into the Si from interface 4, the lower (001) face of Si under SiO₂ (at H117)", "HSE06": 1.13, "HISS": 1.51, "TASK": 0.81, "r²SCAN": 0.89}, {"member": "a dangling bond on Si, backed by two Si and one O, 0.5 Å into the Si from interface 1, the upper (001) face of Si under SiO₂ (at H106)", "HSE06": 1.12, "HISS": 1.46, "TASK": 0.93, "r²SCAN": 0.86}], "agreement": {"margin": 0.05, "HISS against HSE06": {"on_each_member's_sign": {"agree": 4, "disagree": 0}, "on_each_pair's_order": {"agree": 5, "disagree": 0, "too_close_to_tell": 1}, "mean_difference": 0.35, "mean_absolute_difference_as_percent_of_the_mean_size": 33.6, "mean_absolute_difference_in_changes_between_members_as_percent_of_their_mean_size": 14.5}, "TASK against HSE06": {"on_each_member's_sign": {"agree": 4, "disagree": 0}, "on_each_pair's_order": {"agree": 3, "disagree": 1, "too_close_to_tell": 2}, "mean_difference": -0.188, "mean_absolute_difference_as_percent_of_the_mean_size": 18.0, "mean_absolute_difference_in_changes_between_members_as_percent_of_their_mean_size": 85.5}, "r²SCAN against HSE06": {"on_each_member's_sign": {"agree": 4, "disagree": 0}, "on_each_pair's_order": {"agree": 5, "disagree": 0, "too_close_to_tell": 1}, "mean_difference": -0.253, "mean_absolute_difference_as_percent_of_the_mean_size": 24.2, "mean_absolute_difference_in_changes_between_members_as_percent_of_their_mean_size": 8.4}}}, {"quantity": "the formation energy of charge +1, in eV, from the site with its H, with atoms exchanged with their elements and the Fermi level at the valence edge of Si", "methods_and_checks": ["Plane-wave PAW DFT, with waves that fade out about a cutoff of 510 eV and end at 561, the one k-point (¼, ¼, ¼) and 0.01 eV of Gaussian smearing. The meta-GGA r²SCAN and the screened hybrid HSE06 each relaxed all the atoms, at a fixed lattice. Each cell is a periodic stack of 200 to 350 atoms or so, and a charge's images are corrected for in a model of layered dielectrics. Each charge has the lowest form that a search found near that site with the charge kept at the defect. Where a level lies outside the stack's gap, one of its charges is only metastable, and may lie several eV over a form that gives its carrier to the bands. A layer's band edges are calculated apart, in the same functional on a k-mesh, and lined up by the potential at its inner atoms. They are the bulk material's, and lack a thin layer's confinement, though a monolayer's are those of the lone sheet. A crystal's have r²SCAN's shift from spin–orbit coupling, which nothing else has, and a glass's lie in the tails of its bands. Against 10 measured levels of dangling bonds at Si and SiC under SiO₂, HSE06 was 0.58 eV off on average (28% of the gap). That failed our check, as it did no better between like cases than predicting no change. On Si its +1/0 levels were on average 0.31 eV too low (28%), and its 0/−1 levels 0.13 eV too high (12%). On SiC those of a C adatom over a second-layer C, which may not be the measured centre, were 2.01 eV too high (62%). Against 46 measured levels of main-group defects in bulk crystals, placed in the middle of such stacks' channels, HSE06 gave a value for 43, and was 0.13 eV off on average (7% of the gap). That missed our marks, but beat predicting no change between like cases. Against 24 measured levels of transition metals placed likewise, HSE06 was 0.18 eV off on average (13% of the gap). That passed our check. Against 9 measured levels in insulators, which are less surely assigned, HSE06 gave a value for 7, and was 0.54 eV off on average (8% of the insulator's calculated gap), mostly too low. That missed our marks, but beat predicting no change between like cases. Against 36 measured valence offsets at insulators, HSE06 was 0.73 eV off on average (36% of their size), mostly too low. That missed our marks, but beat predicting no change between like cases. HSE06's isotropic hyperfine couplings were a median of 22% from 9 measured ones. That missed our marks, but beat predicting no change between like cases."], "members": [{"member": "a dangling bond on Si, backed by three Si, 0.7 Å into the Si from interface 1, the upper (001) face of Si under SiO₂ (at H100)", "HSE06": 1.05, "HISS": 1.01, "r²SCAN": 1.14}, {"member": "a dangling bond on Si, backed by three Si, 0.7 Å into the Si from interface 4, the lower (001) face of Si under SiO₂ (at H111)", "HSE06": 0.78, "HISS": 0.77, "r²SCAN": 0.99}, {"member": "a dangling bond on Si, backed by two Si and one O, 0.4 Å into the Si from interface 4, the lower (001) face of Si under SiO₂ (at H117)", "HSE06": 1.13, "HISS": 1.07, "r²SCAN": 1.34}, {"member": "a dangling bond on Si, backed by two Si and one O, 0.5 Å into the Si from interface 1, the upper (001) face of Si under SiO₂ (at H106)", "HSE06": 1.16, "HISS": 1.11, "r²SCAN": 1.38}], "agreement": {"margin": 0.05, "all methods": {"on_each_member's_sign": {"agree": 4, "disagree": 0}, "on_each_pair's_order": {"agree": 5, "disagree": 0, "too_close_to_tell": 1}}, "HISS against HSE06": {"on_each_member's_sign": {"agree": 4, "disagree": 0}, "on_each_pair's_order": {"agree": 5, "disagree": 0, "too_close_to_tell": 1}, "mean_difference": -0.04, "mean_absolute_difference_as_percent_of_the_mean_size": 3.9, "mean_absolute_difference_in_changes_between_members_as_percent_of_their_mean_size": 13.1}, "r²SCAN against HSE06": {"on_each_member's_sign": {"agree": 4, "disagree": 0}, "on_each_pair's_order": {"agree": 5, "disagree": 0, "too_close_to_tell": 1}, "mean_difference": 0.182, "mean_absolute_difference_as_percent_of_the_mean_size": 17.7, "mean_absolute_difference_in_changes_between_members_as_percent_of_their_mean_size": 32.0}}}, {"quantity": "the formation energy of charge 0, in eV, from the site with its H, with atoms exchanged with their elements", "methods_and_checks": ["Plane-wave PAW DFT, with waves that fade out about a cutoff of 510 eV and end at 561, the one k-point (¼, ¼, ¼) and 0.01 eV of Gaussian smearing. The meta-GGA r²SCAN and the screened hybrid HSE06 each relaxed all the atoms, at a fixed lattice. Each cell is a periodic stack of 200 to 350 atoms or so, and a charge's images are corrected for in a model of layered dielectrics. Each charge has the lowest form that a search found near that site with the charge kept at the defect. Where a level lies outside the stack's gap, one of its charges is only metastable, and may lie several eV over a form that gives its carrier to the bands. A layer's band edges are calculated apart, in the same functional on a k-mesh, and lined up by the potential at its inner atoms. They are the bulk material's, and lack a thin layer's confinement, though a monolayer's are those of the lone sheet. A crystal's have r²SCAN's shift from spin–orbit coupling, which nothing else has, and a glass's lie in the tails of its bands. Against 10 measured levels of dangling bonds at Si and SiC under SiO₂, HSE06 was 0.58 eV off on average (28% of the gap). That failed our check, as it did no better between like cases than predicting no change. On Si its +1/0 levels were on average 0.31 eV too low (28%), and its 0/−1 levels 0.13 eV too high (12%). On SiC those of a C adatom over a second-layer C, which may not be the measured centre, were 2.01 eV too high (62%). Against 46 measured levels of main-group defects in bulk crystals, placed in the middle of such stacks' channels, HSE06 gave a value for 43, and was 0.13 eV off on average (7% of the gap). That missed our marks, but beat predicting no change between like cases. Against 24 measured levels of transition metals placed likewise, HSE06 was 0.18 eV off on average (13% of the gap). That passed our check. Against 9 measured levels in insulators, which are less surely assigned, HSE06 gave a value for 7, and was 0.54 eV off on average (8% of the insulator's calculated gap), mostly too low. That missed our marks, but beat predicting no change between like cases. Against 36 measured valence offsets at insulators, HSE06 was 0.73 eV off on average (36% of their size), mostly too low. That missed our marks, but beat predicting no change between like cases. HSE06's isotropic hyperfine couplings were a median of 22% from 9 measured ones. That missed our marks, but beat predicting no change between like cases."], "members": [{"member": "a dangling bond on Si, backed by three Si, 0.7 Å into the Si from interface 1, the upper (001) face of Si under SiO₂ (at H100)", "HSE06": 1.07, "HISS": 1.15, "r²SCAN": 1.02}, {"member": "a dangling bond on Si, backed by three Si, 0.7 Å into the Si from interface 4, the lower (001) face of Si under SiO₂ (at H111)", "HSE06": 0.92, "HISS": 1.01, "r²SCAN": 0.88}, {"member": "a dangling bond on Si, backed by two Si and one O, 0.4 Å into the Si from interface 4, the lower (001) face of Si under SiO₂ (at H117)", "HSE06": 1.39, "HISS": 1.45, "r²SCAN": 1.33}, {"member": "a dangling bond on Si, backed by two Si and one O, 0.5 Å into the Si from interface 1, the upper (001) face of Si under SiO₂ (at H106)", "HSE06": 1.37, "HISS": 1.44, "r²SCAN": 1.32}], "agreement": {"margin": 0.05, "all methods": {"on_each_member's_sign": {"agree": 4, "disagree": 0}, "on_each_pair's_order": {"agree": 5, "disagree": 0, "too_close_to_tell": 1}}, "HISS against HSE06": {"on_each_member's_sign": {"agree": 4, "disagree": 0}, "on_each_pair's_order": {"agree": 5, "disagree": 0, "too_close_to_tell": 1}, "mean_difference": 0.075, "mean_absolute_difference_as_percent_of_the_mean_size": 6.3, "mean_absolute_difference_in_changes_between_members_as_percent_of_their_mean_size": 5.8}, "r²SCAN against HSE06": {"on_each_member's_sign": {"agree": 4, "disagree": 0}, "on_each_pair's_order": {"agree": 5, "disagree": 0, "too_close_to_tell": 1}, "mean_difference": -0.05, "mean_absolute_difference_as_percent_of_the_mean_size": 4.2, "mean_absolute_difference_in_changes_between_members_as_percent_of_their_mean_size": 3.5}}}, {"quantity": "the formation energy of charge −1, in eV, from the site with its H, with atoms exchanged with their elements and the Fermi level at the valence edge of Si", "methods_and_checks": ["Plane-wave PAW DFT, with waves that fade out about a cutoff of 510 eV and end at 561, the one k-point (¼, ¼, ¼) and 0.01 eV of Gaussian smearing. The meta-GGA r²SCAN and the screened hybrid HSE06 each relaxed all the atoms, at a fixed lattice. Each cell is a periodic stack of 200 to 350 atoms or so, and a charge's images are corrected for in a model of layered dielectrics. Each charge has the lowest form that a search found near that site with the charge kept at the defect. Where a level lies outside the stack's gap, one of its charges is only metastable, and may lie several eV over a form that gives its carrier to the bands. A layer's band edges are calculated apart, in the same functional on a k-mesh, and lined up by the potential at its inner atoms. They are the bulk material's, and lack a thin layer's confinement, though a monolayer's are those of the lone sheet. A crystal's have r²SCAN's shift from spin–orbit coupling, which nothing else has, and a glass's lie in the tails of its bands. Against 10 measured levels of dangling bonds at Si and SiC under SiO₂, HSE06 was 0.58 eV off on average (28% of the gap). That failed our check, as it did no better between like cases than predicting no change. On Si its +1/0 levels were on average 0.31 eV too low (28%), and its 0/−1 levels 0.13 eV too high (12%). On SiC those of a C adatom over a second-layer C, which may not be the measured centre, were 2.01 eV too high (62%). Against 46 measured levels of main-group defects in bulk crystals, placed in the middle of such stacks' channels, HSE06 gave a value for 43, and was 0.13 eV off on average (7% of the gap). That missed our marks, but beat predicting no change between like cases. Against 24 measured levels of transition metals placed likewise, HSE06 was 0.18 eV off on average (13% of the gap). That passed our check. Against 9 measured levels in insulators, which are less surely assigned, HSE06 gave a value for 7, and was 0.54 eV off on average (8% of the insulator's calculated gap), mostly too low. That missed our marks, but beat predicting no change between like cases. Against 36 measured valence offsets at insulators, HSE06 was 0.73 eV off on average (36% of their size), mostly too low. That missed our marks, but beat predicting no change between like cases. HSE06's isotropic hyperfine couplings were a median of 22% from 9 measured ones. That missed our marks, but beat predicting no change between like cases."], "members": [{"member": "a dangling bond on Si, backed by three Si, 0.7 Å into the Si from interface 1, the upper (001) face of Si under SiO₂ (at H100)", "HSE06": 1.95, "HISS": 2.37, "r²SCAN": 1.64}, {"member": "a dangling bond on Si, backed by three Si, 0.7 Å into the Si from interface 4, the lower (001) face of Si under SiO₂ (at H111)", "HSE06": 1.97, "HISS": 2.39, "r²SCAN": 1.66}, {"member": "a dangling bond on Si, backed by two Si and one O, 0.4 Å into the Si from interface 4, the lower (001) face of Si under SiO₂ (at H117)", "HSE06": 2.52, "HISS": 2.96, "r²SCAN": 2.22}, {"member": "a dangling bond on Si, backed by two Si and one O, 0.5 Å into the Si from interface 1, the upper (001) face of Si under SiO₂ (at H106)", "HSE06": 2.49, "HISS": 2.91, "r²SCAN": 2.18}], "agreement": {"margin": 0.05, "all methods": {"on_each_member's_sign": {"agree": 4, "disagree": 0}, "on_each_pair's_order": {"agree": 4, "disagree": 0, "too_close_to_tell": 2}}, "HISS against HSE06": {"on_each_member's_sign": {"agree": 4, "disagree": 0}, "on_each_pair's_order": {"agree": 4, "disagree": 0, "too_close_to_tell": 2}, "mean_difference": 0.425, "mean_absolute_difference_as_percent_of_the_mean_size": 19.0, "mean_absolute_difference_in_changes_between_members_as_percent_of_their_mean_size": 2.7}, "r²SCAN against HSE06": {"on_each_member's_sign": {"agree": 4, "disagree": 0}, "on_each_pair's_order": {"agree": 4, "disagree": 0, "too_close_to_tell": 2}, "mean_difference": -0.307, "mean_absolute_difference_as_percent_of_the_mean_size": 13.8, "mean_absolute_difference_in_changes_between_members_as_percent_of_their_mean_size": 1.3}}}]}